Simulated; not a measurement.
{"formula": "YCuSb2", "space_group": "P4/nmm", "property": "pair of antisites", "of": {"defect": "Cu and Sb on each other's sites", "charge": 0}, "method": {"name": "r²SCAN supercell, relaxed in a fixed cell", "program": "dft", "known_error": "It wasn't checked against measurement; in our tests larger cells changed it by up to 0.52 eV, and may change it by more where the two atoms aren't neighbours or leave their sites."}, "notes": ["Two nearby atoms of unlike elements, from among Cu, Sb and Y, were exchanged in a supercell of 48 atoms that repeats every 9.5 Å, and all atoms were relaxed in the fixed cell.", "An element's sites are numbered in the order in which the structure lists them.", "The values leave out spin–orbit coupling."], "structure": {"origin_choice": 2, "cell": {"a": 4.256, "c": 10.103}, "sites": [["Y", "2c", 0.25, 0.25, 0.2523], ["Cu", "2a", 0.75, 0.25, 0], ["Sb", "2b", 0.75, 0.25, 0.5], ["Sb", "2c", 0.25, 0.25, 0.8426]], "relaxed_in": "r²SCAN", "starting_structure": "a calculated one from the Materials Project"}, "values": {"energy_to_exchange_two_nearby_atoms_eV": 3.08}, "ground_state": {"method": "r²SCAN", "program": "dft", "energy_above_hull_meV_per_atom": 0, "magnetic_order": "none"}, "notes_on_the_results": {"notes": ["The cheapest pair that stays exchanged is Cu–Sb1 (5.05 Å), whose exchange takes 3.08 eV.", "The mean distance to the atoms that were nearest to each site goes from 2.66 to 3.09 Å with Sb on Cu's site (4 Sb, which end at 2.85 to 3.26 Å) and from 3.15 to 3.09 Å with Cu on Sb1's site (4 Y and 4 Sb, which end at 2.75 to 3.49 Å). Those atoms are each site's nearest before the swap, and needn't be so afterwards. The distances that shorten by 0.4 Å or more, to under 3.6 Å, are 1 Cu–Sb from 4.06 to 2.86 Å, 1 Cu–Sb from 4.26 to 2.87 Å and 2 Sb–Sb from 4.06 to 3.30 Å. In all, 2 Sb move by 1.0 to 1.1 Å.", "One Cu lies 6.7 Å away, about as far as the supercell reaches, yet its bond to one Cu, which is 4.3 Å from the defect, goes from 3.01 to 2.79 Å. So the distortion may be that of the defect and its copies together, and a lone one's may differ. A learned potential (PET-OMat) gave DFT its first guesses, and found no other low minimum by pushing the atoms around this pair, leaving aside any in which it goes back. Also relaxed: Sb1–Y (3.28 Å), 0.58 eV higher; Cu–Sb2 (5.02 Å), 1.32 eV higher. Part of that comparison is only on the relaxation's coarser k-points. Cu–Sb2 (2.66 Å) doesn't count, since on relaxing one of the two atoms goes back to its own site. But the exchange of Cu–Sb2 (2.66 Å) then leaves another defect, with an atom of Cu 4.2 Å from the nearest Cu site. That takes only about 0.9 eV, on the relaxation's k-points and with no further check, so the crystal may disorder more easily than its swap suggests. Further pairs were relaxed only with that potential, which puts Cu–Y (3.32 Å) and Sb2–Y (3.16 Å) higher, though it can misrank them."]}, "run_times": {"this_property": ["The learned potential PET-OMat, relaxations of a supercell with an antisite pair, 2 runs (48 atoms): 27 s (1 defect position) and 65 s (5 defect positions) on 16 vCPUs (AMD EPYC).", "r²SCAN relaxation in a fixed cell, 6 runs (48 atoms, 18 k-points): from 67 s (5 steps) to 2.5 min (16 steps) on 16 vCPUs (AMD EPYC), summing to 10 min.", "r²SCAN single point, 10 runs (48 atoms): from 81 s (18 k-points, spin-polarised) to 4.2 min (150 k-points) on 16 vCPUs (AMD EPYC), summing to 23 min.", "r²SCAN single point, 2 runs (8 atoms): 19 s (108 k-points) and 1.8 min (900 k-points) on 4 vCPUs (AMD EPYC).", "Together these used 9.3 vCPU-hours.", "Its runs, timed or not, include those on the perfect crystal."]}}